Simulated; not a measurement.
{"material": "V₂Ga₅ on InAlAs₂(110)", "family": "metallic compounds on III–V and II–VI semiconductors", "design": {"semiconductor": "InAlAs2", "face": "(110)", "contact": "V2Ga5"}, "name": "V₂Ga₅ on InAlAs₂(110)", "semiconductor": "InAlAs2", "semiconductor_face": "(110)", "contact": "V2Ga5", "contact_structure": "relaxed from COD 9008112", "contact_space_group": "P4/mbm", "spin": "none, so any magnetic order is left out", "terminating_element": null, "segregated_element": null, "method": "Periodic cells of alternating semiconductor and contact, each with two interfaces and its own orientation of the contact, which takes the strain. The learned potential PET-MAD chose each cell's endings and arrangement. Our DFT code then relaxed all but the semiconductor's middle in r²SCAN (PAW, 480 eV). A barrier joins r²SCAN's Fermi level to the bulk's HSE06 band edges through the electrostatic potential in that middle, with spin–orbit coupling in the valence edge. It and the interface energy are means of the cell's two interfaces. The interface energy is against the bulk semiconductor and the strained contact, whose strain energy is the learned potential's, at the chemical potentials given, which are in the middle of any range that is left free, and against the pure element for any added atoms. That with no reservoir has each cell at the potentials that favour it least, of those that the two crystals allow with the difference between the two mixed elements held as given. A relaxation has settled once its forces are under 0.12 eV/Å and the next step promises under 0.03 eV, or once they are under 0.35 eV/Å and two steps have gained under 0.03 eV.", "check_against_measurements": {"summary": "This method failed its comparison with measurements on such contacts. Against 47 published barriers of cleanly laid contacts on III–V crystals, nearly all pure metals and two on an antimony-covered face, it was 0.30 eV off (root mean square), and 0.19 eV too low on average. The difference between two contacts on one crystal was 0.22 eV off, which is worse than the 0.17 eV of predicting none, though the difference between two semiconductors under one metal did beat that. These compounds, the ordered alloys and interface energies are unchecked. So these values are this method's, and aren't known to be a real contact's.", "properties": {}}, "notes": ["with one cell, the barrier is that of the arrangement found, and another search could give a different one", "arsenic's chemical potential is against its layers as r²SCAN relaxed them, which lie much further apart than in grey arsenic", "every interface is clean and at 0 K; the search lets the outer 3 to 4 Å of each crystal mix, which for a reactive metal can take up most or all of the contact, as that may be only 11 Å thick", "the search is short and can miss the lowest arrangement, and the barriers have no image lowering or band bending", "the k-mesh is shifted to leave out the zone's centre, so states at a band's very edge aren't sampled; a negative barrier means that the Fermi level lies in the band, and its size is rough", "VASP supplied the band edges' small steps from the k-mesh to the true extrema, and the spin–orbit shift", "the two mixed elements' chemical potentials differ as the energies of formation of InAs and AlAs do, or as nearly as the contact allows", "InAlAs₂ is an ordered crystal, which stands for the alloy with equal parts"], "electron_barrier_eV": 0.32, "hole_barrier_eV": 1.04, "hse06_band_gap_eV": 1.36, "interface_energy_J_per_m2": 0.98, "interface_energy_with_no_reservoir_J_per_m2": 1.07, "values_are": "means over the cells", "cells_without_a_result": 0, "barrier_standard_error_eV": 0.14, "barrier_standard_error_is": "from the 0.14 eV by which such a contact's cells usually scatter", "chemical_potentials_against_the_elements_eV": {"In": -0.37, "Al": -0.85, "As": -0.37, "V": -0.47, "Ga": -0.19}, "cells": [{"contact_face": "(110)", "contact_strains_percent": [4.4, -6.3], "area_angstrom2": 98.1, "formula": "Al24As52Ga64In28V28", "electron_barrier_eV": 0.32, "hole_barrier_eV": 1.04, "interface_energy_J_per_m2": 0.98, "k_mesh": [4, 2, 1], "largest_force_eV_per_angstrom": 0.034, "relaxation_settled": true, "thickest_mixed_layer_angstrom": 0.0, "contact_atoms": 92, "contact_atoms_over_3.6_angstrom_from_the_semiconductors": 62, "structure_from_the_learned_potential": {"lattice_angstrom": [[8.311, 0.0, 0.0], [0.0, 11.803, 0.0], [-1.429, 5.918, 41.54]], "species": ["V", "V", "V", "Ga", "Ga", "Ga", "Ga", "Ga", "Ga", "Ga", "Ga", "Ga", "Ga", "Ga", "Ga", "V", "V", "V", "V", "V", "Ga", "Ga", "Ga", "Ga", "Ga", "As", "In", "As", "In", "In", "As", "As", "In", "As", "Al", "Al", "As", "Al", "As", "Al", "As", "As", "As", "As", "As", "In", "In", "In", "In", "Al", "Al", "Al", "Al", "As", "As", "As", "As", "As", "As", "As", "As", "In", "In", "In", "In", "Al", "As", "Al", "As", "Al", "As", "Al", "As", "As", "As", "As", "As", "In", "In", "In", "In", "Al", "As", "Al", "As", "Al", "As", "Al", "As", "As", "As", "As", "As", "In", "In", "In", "In", "Al", "As", "Al", "As", "Al", "As", "Al", "As", "As", "As", "As", "As", "In", "In", "In", "In", "Al", "Al", "As", "Al", "Al", "As", "As", "As", "In", "As", "As", "As", "As", "In", "In", "In", "Ga", "Ga", "Ga", "Ga", "Ga", "V", "V", "V", "V", "V", "Ga", "Ga", "Ga", "Ga", "Ga", "Ga", "Ga", "Ga", "Ga", "Ga", "Ga", "Ga", "V", "V", "V", "V", "V", "V", "Ga", "Ga", "Ga", "Ga", "Ga", "Ga", "Ga", "Ga", "Ga", "Ga", "Ga", "Ga", "Ga", "Ga", "Ga", "V", "V", "V", "Ga", "Ga", "Ga", "V", "V", "V", "Ga", "Ga", "Ga", "Ga", "Ga", "Ga", "Ga", "Ga", "Ga", "Ga", "Ga", "Ga", "V", "V", "V"], "cartesian_positions_angstrom": [[4.864, 6.739, -17.852], [7.68, 6.736, -17.809], [2.134, 6.621, -17.763], [6.291, 11.266, -17.724], [6.294, 2.206, -17.739], [0.692, 2.191, -17.68], [3.558, 2.161, -17.672], [0.752, 11.303, -17.63], [3.515, 11.29, -17.619], [3.604, 4.588, -17.112], [0.756, 4.617, -17.016], [0.8, 8.718, -16.846], [3.501, 8.679, -16.765], [6.274, 8.496, -16.683], [6.267, 5.067, -16.518], [7.569, 10.44, -15.633], [5.016, 10.442, -15.633], [5.027, 3.023, -15.622], [7.558, 3.045, -15.595], [2.13, 10.511, -15.439], [3.251, 6.469, -15.364], [0.314, 6.625, -15.307], [0.719, 0.909, -15.257], [6.297, 0.798, -15.265], [3.553, 0.903, -15.233], [4.084, 4.661, -13.765], [2.08, 2.866, -13.741], [0.041, 4.63, -13.661], [6.289, 8.882, -13.693], [1.978, 8.318, -13.717], [3.888, 10.552, -13.496], [0.329, 10.591, -13.468], [6.239, 2.929, -13.18], [6.238, 7.277, -11.599], [4.183, 5.842, -11.52], [8.287, 5.844, -11.459], [2.1, 1.504, -11.45], [4.061, 11.828, -11.361], [2.08, 7.147, -11.395], [0.122, 11.856, -11.336], [6.24, 1.224, -11.263], [4.206, 4.573, -9.385], [8.278, 4.554, -9.356], [4.135, 10.423, -9.348], [0.031, 10.422, -9.346], [6.235, 8.848, -9.429], [2.084, 8.802, -9.339], [2.094, 3.027, -9.32], [6.233, 2.93, -9.245], [4.175, 5.908, -7.273], [8.298, 5.908, -7.265], [4.142, 11.786, -7.264], [0.017, 11.788, -7.264], [6.238, 7.277, -7.317], [2.082, 1.36, -7.296], [2.081, 7.223, -7.265], [6.234, 1.303, -7.229], [8.311, 10.455, -5.194], [8.311, 4.554, -5.194], [4.156, 10.455, -5.194], [4.156, 4.554, -5.194], [6.233, 8.852, -5.194], [6.233, 2.951, -5.194], [2.078, 8.852, -5.194], [2.078, 2.951, -5.194], [8.311, 0.0, -3.117], [6.233, 7.249, -3.117], [8.311, 5.901, -3.117], [6.233, 1.348, -3.117], [4.156, 0.0, -3.117], [2.078, 7.249, -3.117], [4.156, 5.901, -3.117], [2.078, 1.348, -3.117], [8.311, 10.455, -1.039], [8.311, 4.554, -1.039], [4.156, 10.455, -1.039], [4.156, 4.554, -1.039], [6.233, 8.852, -1.039], [6.233, 2.951, -1.039], [2.078, 8.852, -1.039], [2.078, 2.951, -1.039], [8.311, 0.0, 1.039], [6.233, 7.249, 1.039], [8.311, 5.901, 1.039], [6.233, 1.348, 1.039], [4.156, 0.0, 1.039], [2.078, 7.249, 1.039], [4.156, 5.901, 1.039], [2.078, 1.348, 1.039], [8.311, 10.455, 3.117], [8.311, 4.554, 3.117], [4.156, 10.455, 3.117], [4.156, 4.554, 3.117], [6.233, 8.852, 3.117], [6.233, 2.951, 3.117], [2.078, 8.852, 3.117], [2.078, 2.951, 3.117], [8.311, 0.0, 5.194], [6.233, 7.249, 5.194], [8.311, 5.901, 5.194], [6.233, 1.348, 5.194], [4.156, 0.0, 5.194], [2.078, 7.249, 5.194], [4.156, 5.901, 5.194], [2.078, 1.348, 5.194], [4.173, 4.522, 7.265], [8.29, 4.523, 7.267], [0.023, 10.472, 7.297], [4.126, 10.473, 7.299], [6.228, 8.909, 7.232], [2.074, 8.858, 7.222], [6.23, 2.908, 7.295], [2.075, 2.93, 7.311], [4.264, 5.933, 9.27], [8.191, 5.933, 9.272], [2.072, 7.105, 9.205], [0.005, 11.775, 9.391], [4.138, 11.774, 9.394], [6.227, 7.402, 9.371], [6.226, 1.289, 9.389], [2.072, 1.386, 9.496], [2.072, 8.856, 11.078], [4.478, 4.675, 11.412], [7.971, 4.68, 11.418], [8.28, 10.537, 11.584], [4.177, 10.537, 11.591], [2.068, 2.999, 11.591], [6.228, 8.783, 11.668], [6.232, 2.247, 11.841], [2.068, 6.714, 13.157], [4.802, 6.814, 13.149], [7.648, 6.816, 13.154], [8.152, 0.739, 13.234], [4.307, 0.742, 13.234], [6.226, 4.609, 13.344], [0.799, 8.952, 13.523], [3.344, 8.949, 13.521], [3.355, 4.551, 13.537], [0.79, 4.551, 13.542], [2.077, 10.945, 14.482], [2.08, 2.611, 14.597], [4.892, 2.826, 14.748], [7.569, 2.825, 14.748], [7.573, 10.546, 14.906], [4.884, 10.547, 14.902], [4.852, 5.423, 15.531], [7.613, 5.422, 15.533], [4.795, 8.111, 15.584], [7.672, 8.111, 15.59], [2.076, 5.374, 15.63], [2.076, 8.114, 15.639], [6.229, 0.761, 15.696], [0.664, 0.848, 15.73], [3.487, 0.846, 15.729], [6.231, 6.76, 17.359], [3.433, 6.715, 17.446], [0.712, 6.714, 17.457], [7.63, 11.275, 17.506], [4.848, 11.278, 17.506], [2.082, 11.265, 17.455], [7.611, 2.198, 17.474], [4.859, 2.192, 17.476], [2.076, 2.193, 17.48], [7.624, 8.812, 18.228], [4.844, 8.817, 18.215], [2.08, 8.815, 18.253], [7.62, 4.656, 18.229], [4.86, 4.656, 18.216], [2.081, 4.64, 18.267], [7.621, 6.736, 19.724], [4.857, 6.741, 19.702], [2.075, 6.737, 19.744], [6.232, 2.978, 19.704], [3.464, 2.974, 19.72], [0.689, 2.977, 19.754], [7.62, 0.837, 19.731], [4.854, 0.829, 19.737], [2.078, 0.835, 19.707], [6.234, 10.487, 19.728], [3.463, 10.489, 19.718], [0.69, 10.488, 19.722], [7.624, 4.657, 21.22], [4.855, 4.644, 21.175], [2.077, 4.655, 21.227], [7.623, 8.81, 21.223], [4.848, 8.817, 21.199], [2.091, 8.814, 21.235], [7.613, 11.277, 21.946], [4.86, 11.266, 21.996], [2.086, 11.287, 21.915], [7.635, 2.198, 21.991], [4.86, 2.19, 21.966], [2.067, 2.197, 21.984], [6.213, 6.716, 21.991], [3.491, 6.709, 22.0], [0.697, 6.755, 22.086]]}, "structure_relaxed_in_r2scan": {"lattice_angstrom": [[8.311, 0.0, 0.0], [0.0, 11.803, 0.0], [-1.418, 5.925, 41.535]], "species": ["V", "V", "V", "Ga", "Ga", "Ga", "Ga", "Ga", "Ga", "Ga", "Ga", "Ga", "Ga", "Ga", "Ga", "V", "V", "V", "V", "V", "Ga", "Ga", "Ga", "Ga", "Ga", "As", "In", "As", "In", "In", "As", "As", "In", "As", "Al", "Al", "As", "Al", "As", "Al", "As", "As", "As", "As", "As", "In", "In", "In", "In", "Al", "Al", "Al", "Al", "As", "As", "As", "As", "As", "As", "As", "As", "In", "In", "In", "In", "Al", "As", "Al", "As", "Al", "As", "Al", "As", "As", "As", "As", "As", "In", "In", "In", "In", "Al", "As", "Al", "As", "Al", "As", "Al", "As", "As", "As", "As", "As", "In", "In", "In", "In", "Al", "As", "Al", "As", "Al", "As", "Al", "As", "As", "As", "As", "As", "In", "In", "In", "In", "Al", "Al", "As", "Al", "Al", "As", "As", "As", "In", "As", "As", "As", "As", "In", "In", "In", "Ga", "Ga", "Ga", "Ga", "Ga", "V", "V", "V", "V", "V", "Ga", "Ga", "Ga", "Ga", "Ga", "Ga", "Ga", "Ga", "Ga", "Ga", "Ga", "Ga", "V", "V", "V", "V", "V", "V", "Ga", "Ga", "Ga", "Ga", "Ga", "Ga", "Ga", "Ga", "Ga", "Ga", "Ga", "Ga", "Ga", "Ga", "Ga", "V", "V", "V", "Ga", "Ga", "Ga", "V", "V", "V", "Ga", "Ga", "Ga", "Ga", "Ga", "Ga", "Ga", "Ga", "Ga", "Ga", "Ga", "Ga", "V", "V", "V"], "cartesian_positions_angstrom": [[4.86, 6.738, -17.826], [7.66, 6.735, -17.802], [2.114, 6.62, -17.756], [6.276, 11.24, -17.722], [6.278, 2.194, -17.696], [0.661, 2.133, -17.66], [3.558, 2.128, -17.641], [0.738, 11.254, -17.633], [3.495, 11.258, -17.618], [3.523, 4.576, -17.095], [0.779, 4.571, -17.056], [0.769, 8.717, -16.814], [3.499, 8.719, -16.803], [6.266, 8.539, -16.724], [6.254, 4.938, -16.656], [7.527, 10.452, -15.594], [5.034, 10.456, -15.59], [4.912, 3.016, -15.578], [7.649, 3.043, -15.566], [2.115, 10.452, -15.389], [3.49, 6.533, -15.388], [0.341, 6.528, -15.369], [0.698, 0.876, -15.266], [6.285, 0.828, -15.189], [3.548, 0.867, -15.236], [4.087, 4.682, -13.726], [2.108, 2.823, -13.81], [0.086, 4.641, -13.643], [6.273, 8.924, -13.653], [2.025, 8.258, -13.725], [3.856, 10.518, -13.453], [0.352, 10.512, -13.429], [6.239, 2.992, -13.213], [6.237, 7.289, -11.581], [4.184, 5.842, -11.502], [8.288, 5.848, -11.46], [2.097, 1.513, -11.46], [4.072, 11.851, -11.394], [2.082, 7.142, -11.382], [0.119, 11.86, -11.384], [6.248, 1.266, -11.308], [4.206, 4.568, -9.366], [8.275, 4.559, -9.346], [4.146, 10.454, -9.353], [0.023, 10.452, -9.351], [6.238, 8.864, -9.437], [2.086, 8.842, -9.367], [2.089, 3.024, -9.345], [6.237, 2.918, -9.273], [4.174, 5.917, -7.279], [8.302, 5.919, -7.273], [4.143, 11.794, -7.27], [0.019, 11.795, -7.27], [6.238, 7.289, -7.311], [2.082, 1.372, -7.292], [2.083, 7.248, -7.28], [6.236, 1.314, -7.228], [8.311, 10.455, -5.194], [8.311, 4.554, -5.194], [4.156, 10.455, -5.194], [4.156, 4.554, -5.194], [6.233, 8.852, -5.194], [6.233, 2.951, -5.194], [2.078, 8.852, -5.194], [2.078, 2.951, -5.194], [8.311, 0.0, -3.117], [6.233, 7.249, -3.117], [8.311, 5.901, -3.117], [6.233, 1.348, -3.117], [4.156, 0.0, -3.117], [2.078, 7.249, -3.117], [4.156, 5.901, -3.117], [2.078, 1.348, -3.117], [8.311, 10.455, -1.039], [8.311, 4.554, -1.039], [4.156, 10.455, -1.039], [4.156, 4.554, -1.039], [6.233, 8.852, -1.039], [6.233, 2.951, -1.039], [2.078, 8.852, -1.039], [2.078, 2.951, -1.039], [8.311, 0.0, 1.039], [6.233, 7.249, 1.039], [8.311, 5.901, 1.039], [6.233, 1.348, 1.039], [4.156, 0.0, 1.039], [2.078, 7.249, 1.039], [4.156, 5.901, 1.039], [2.078, 1.348, 1.039], [8.311, 10.455, 3.117], [8.311, 4.554, 3.117], [4.156, 10.455, 3.117], [4.156, 4.554, 3.117], [6.233, 8.852, 3.117], [6.233, 2.951, 3.117], [2.078, 8.852, 3.117], [2.078, 2.951, 3.117], [8.311, 0.0, 5.194], [6.233, 7.249, 5.194], [8.311, 5.901, 5.194], [6.233, 1.348, 5.194], [4.156, 0.0, 5.194], [2.078, 7.249, 5.194], [4.156, 5.901, 5.194], [2.078, 1.348, 5.194], [4.17, 4.541, 7.264], [8.297, 4.541, 7.264], [0.025, 10.457, 7.274], [4.13, 10.457, 7.274], [6.233, 8.894, 7.255], [2.078, 8.836, 7.246], [6.233, 2.931, 7.302], [2.078, 2.945, 7.312], [4.26, 5.924, 9.314], [8.207, 5.923, 9.313], [2.078, 7.136, 9.247], [0.01, 11.774, 9.368], [4.146, 11.774, 9.368], [6.234, 7.397, 9.383], [6.233, 1.292, 9.368], [2.078, 1.391, 9.458], [2.076, 8.909, 11.108], [4.528, 4.625, 11.4], [7.939, 4.623, 11.399], [8.259, 10.548, 11.549], [4.21, 10.544, 11.547], [2.077, 2.892, 11.643], [6.236, 8.713, 11.743], [6.238, 2.121, 11.882], [2.078, 6.741, 13.082], [4.772, 6.774, 13.155], [7.691, 6.774, 13.16], [8.385, 0.72, 13.217], [4.078, 0.716, 13.212], [6.232, 4.554, 13.267], [0.706, 8.956, 13.479], [3.449, 8.956, 13.478], [3.327, 4.55, 13.504], [0.828, 4.55, 13.504], [2.076, 10.814, 14.631], [2.078, 2.704, 14.743], [4.885, 2.824, 14.726], [7.581, 2.828, 14.728], [7.558, 10.56, 14.896], [4.906, 10.563, 14.9], [4.857, 5.389, 15.524], [7.612, 5.388, 15.529], [4.789, 8.089, 15.549], [7.68, 8.088, 15.554], [2.078, 5.366, 15.634], [2.076, 8.112, 15.6], [6.235, 0.784, 15.712], [0.661, 0.848, 15.732], [3.492, 0.845, 15.733], [6.231, 6.759, 17.333], [3.452, 6.729, 17.418], [0.709, 6.723, 17.428], [7.621, 11.275, 17.5], [4.844, 11.277, 17.503], [2.078, 11.265, 17.456], [7.614, 2.206, 17.481], [4.855, 2.199, 17.483], [2.075, 2.202, 17.486], [7.617, 8.811, 18.214], [4.852, 8.814, 18.206], [2.08, 8.813, 18.235], [7.612, 4.659, 18.23], [4.858, 4.656, 18.214], [2.079, 4.652, 18.254], [7.618, 6.742, 19.725], [4.853, 6.742, 19.708], [2.074, 6.741, 19.738], [6.231, 2.993, 19.704], [3.466, 2.988, 19.718], [0.697, 2.986, 19.75], [7.62, 0.836, 19.729], [4.848, 0.829, 19.739], [2.082, 0.832, 19.712], [6.236, 10.472, 19.724], [3.464, 10.474, 19.718], [0.694, 10.474, 19.716], [7.63, 4.654, 21.218], [4.846, 4.647, 21.186], [2.073, 4.652, 21.228], [7.624, 8.814, 21.236], [4.847, 8.815, 21.211], [2.078, 8.818, 21.246], [7.609, 11.28, 21.947], [4.849, 11.264, 21.993], [2.089, 11.288, 21.929], [7.625, 2.206, 21.986], [4.851, 2.201, 21.972], [2.067, 2.203, 21.982], [6.21, 6.716, 22.012], [3.487, 6.718, 22.024], [0.701, 6.757, 22.096]]}}], "notes_on_the_results": {"notes": ["the search could add or remove atoms at the chemical potentials given, as if from a reservoir, and the interface energy includes what that gained; had the two crystals been their only source, with pure elements left over or the alloy's proportions shifted, the same cells would give 1.07 J/m², or less if those elements reacted in turn"]}, "run_times": ["structure search with the learned potential PET-MAD (196 atoms): 1,333 s on 16 vCPUs (AMD EPYC).", "r²SCAN relaxation in our DFT code (196 atoms): 632 s on 60 vCPUs (AMD EPYC).", "r²SCAN single point in our DFT code (196 atoms): 416 s on 60 vCPUs (AMD EPYC)."]}